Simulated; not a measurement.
{"formula": "Ca3V2O8", "space_group": "R-3m", "property": "phonon spectrum", "method": {"name": "harmonic phonons by finite displacements in r²SCAN", "program": "Our DFT code for the forces and phonopy 4.13 for the interpolation, with our own scripts for the force constants and sums", "known_error": "In our tests of r²SCAN, 11 of 136 crystals with a measured structure had an imaginary mode, and in 7 crystals whose lowest mode was at 20i to 73i cm⁻¹, VASP's lay within 9 cm⁻¹ of it."}, "notes": ["The force constants are from frozen waves at 4 distinct wavevectors, on a superlattice that is at least 11 Å across.", "The LO–TO splitting is from Born charges and ε∞ found by perturbation theory in our DFT code with r²SCAN.", "The optical frequencies at Γ are without the shift of the longitudinal modes.", "The zone's boundary is listed only where a wave doubles the cell.", "The dispersion's lines are in the reciprocal axes of the conventional cell, and run from Γ up to the wave that doubles the primitive cell. A point with * is interpolated, which is least sure for the lowest branches, and can make a real mode imaginary. At ζ = 0 the longitudinal modes have their shift for that direction.", "A negative frequency is an imaginary one.", "Wavevectors q are in the reciprocal axes of the conventional cell.", "The remaining notes are on the crystal's structure and ground state.", "In our tests on thirteen oxides of pentavalent V, the gap in r²SCAN was from 13% narrower than the measured one to 30% wider, and more often wider."], "caution": "Some of these results are doubtful; see the notes after them.", "structure": {"cell": {"a": 5.523, "c": 18.821}, "sites": [["Ca", "3a", 0, 0, 0], ["Ca", "6c", 0, 0, 0.1962], ["V", "6c", 0, 0, 0.4038], ["O", "6c", 0, 0, 0.3145], ["O", "18h", 0.1642, 0.8358, 0.1005]], "relaxed_in": "r²SCAN", "starting_structure": "a calculated one from the Materials Project"}, "values": {"has_imaginary_modes": true, "most_imaginary_frequency_cm-1": -121, "most_imaginary_at": "q = (0, 0, 3/2)", "highest_frequency_cm-1": 1012, "optical_frequencies_at_gamma_cm-1": [-120, 12, 12, 29, 65, 65, 97, 97, 154, 154, 177, 189, 189, 213, 213, 219, 296, 309, 326, 326, 359, 359, 379, 384, 384, 406, 406, 450, 796, 796, 802, 802, 860, 883, 907, 931], "highest_longitudinal_frequency_at_gamma_cm-1": 1012, "frequencies_at_zone_boundary_cm-1": {"q = (0, 0, 3/2)": [-121, -78, -78, -42, -42, 34, 45, 45, 120, 120, 167, 167, 171, 171, 188, 210, 212, 212, 216, 266, 302, 344, 344, 370, 370, 375, 375, 399, 399, 438, 475, 792, 792, 807, 807, 889, 899, 901, 1011], "q = (0, 1/2, 1)": [-67, -66, 55, 65, 92, 93, 112, 120, 157, 158, 164, 176, 186, 189, 217, 219, 219, 228, 245, 275, 280, 306, 339, 340, 342, 347, 378, 395, 395, 407, 429, 793, 809, 835, 851, 886, 892, 936, 938], "q = (1/2, 0, 1/2)": [-56, -22, 52, 66, 66, 92, 121, 139, 143, 152, 154, 158, 187, 191, 205, 211, 226, 241, 247, 275, 287, 294, 319, 329, 351, 363, 376, 391, 412, 420, 432, 793, 809, 840, 842, 880, 896, 916, 943]}, "dispersion_cm-1": {"(ζ, 0, 0)": {"ζ = 0": [-120, 0, 0, 0, 12, 12, 29, 65, 97, 97, 154, 154, 177, 184, 189, 189, 213, 219, 278, 296, 309, 326, 326, 359, 359, 379, 384, 384, 406, 406, 450, 796, 796, 802, 860, 883, 907, 922, 931], "ζ = 3/4*": [-79, -56, -25, 63, 73, 76, 89, 93, 141, 149, 159, 159, 171, 181, 182, 189, 216, 223, 236, 266, 296, 333, 334, 354, 364, 366, 378, 395, 401, 430, 436, 792, 808, 814, 846, 880, 891, 905, 979], "ζ = 1*": [-121, -69, -69, -31, -31, 33, 37, 37, 118, 118, 143, 167, 167, 174, 174, 196, 212, 212, 241, 265, 321, 339, 339, 367, 367, 378, 378, 401, 401, 436, 471, 792, 792, 806, 806, 885, 899, 903, 1011], "ζ = 3/2": [-67, -66, 55, 65, 92, 93, 112, 120, 157, 158, 164, 176, 186, 189, 217, 219, 219, 228, 245, 275, 280, 306, 339, 340, 342, 347, 378, 395, 395, 407, 429, 793, 809, 835, 851, 886, 892, 936, 938]}, "(ζ, ζ, 0)": {"ζ = 0": [-120, 0, 0, 0, 12, 12, 29, 65, 97, 97, 154, 154, 177, 184, 189, 189, 213, 219, 278, 296, 309, 326, 326, 359, 359, 379, 384, 384, 406, 406, 450, 796, 796, 802, 860, 883, 907, 922, 931], "ζ = 1/3*": [-57, 39, 41, 88, 105, 121, 128, 135, 143, 150, 160, 169, 177, 188, 189, 208, 225, 226, 265, 266, 282, 310, 320, 346, 361, 363, 377, 384, 385, 414, 423, 799, 801, 849, 851, 884, 899, 918, 932], "ζ = 1/2": [-67, -66, 55, 65, 92, 93, 112, 120, 157, 158, 164, 176, 186, 189, 217, 219, 219, 228, 245, 275, 280, 306, 339, 340, 342, 347, 378, 395, 395, 407, 429, 793, 809, 835, 851, 886, 892, 936, 938]}, "(0, 0, ζ)": {"ζ = 0": [-120, 0, 0, 0, 12, 12, 29, 65, 65, 97, 97, 154, 154, 177, 189, 189, 213, 213, 231, 296, 326, 326, 352, 359, 359, 384, 384, 406, 406, 440, 450, 796, 796, 802, 802, 883, 891, 907, 1012], "ζ = 3/4*": [-121, -56, -56, -7, -7, 32, 32, 32, 110, 114, 114, 163, 163, 179, 179, 189, 212, 212, 239, 276, 334, 335, 335, 364, 364, 380, 380, 403, 403, 435, 466, 793, 793, 805, 805, 883, 897, 905, 1012], "ζ = 3/2": [-121, -78, -78, -42, -42, 34, 45, 45, 120, 120, 167, 167, 171, 171, 188, 210, 212, 212, 216, 266, 302, 344, 344, 370, 370, 375, 375, 399, 399, 438, 475, 792, 792, 807, 807, 889, 899, 901, 1011]}}, "density_of_states": {"bin_width_cm-1": 100, "percent_of_modes": [10, 23, 15, 20, 6, 0, 0, 3, 12, 5, 0], "percent_imaginary": 5.8}, "mean_frequency_cm-1": null, "zero_point_energy_meV_per_atom": null, "vibrational_entropy_J_per_K_mol_atoms": null, "isochoric_heat_capacity_J_per_K_mol_atoms": null}, "ground_state": {"method": "r²SCAN", "program": "our DFT code", "energy_above_hull_meV_per_atom": 2, "magnetic_order": "none"}, "notes_on_the_results": {"notes": ["There are imaginary modes at 4 of the 4 wavevectors that were calculated. The lowest calculated mode is 121i cm⁻¹ at q = (0, 0, 3/2). It has 100% of its kinetic energy on O, and moves the atoms mostly perpendicular to c. O moves furthest. So the crystal would distort at 0 K, unless zero-point motion prevents it. Heat can make such a structure stable, which harmonic phonons can't show.", "The sums over the modes don't count as values, since they need every mode to be real. With every imaginary mode, which is 5.8% of all, taken as a real one of the same size, the sums over the zone give a mean frequency of 355 cm⁻¹, a zero-point energy of 66.1 meV per atom, and at 298 K an entropy of 24.1 and a heat capacity of 19.1 J/(K·mol of atoms). The lowest gap in the spectrum runs from 475 to 792 cm⁻¹."]}, "run_times": {"this_property": ["Our DFT code, r²SCAN single point, 45 runs: from 8 s (13 atoms, 4×4×4 k-mesh) to 31 s (26 atoms, 32 k-points) on 4 vCPUs (AMD EPYC), summing to 17 min.", "Our DFT code, r²SCAN DFPT permittivity and Born charges with their ground state (13 atoms, 4×4×4 k-mesh, further k-points of its own for the field's response): 8 s on 16 vCPUs (AMD EPYC).", "phonopy, phonon spectrum and thermal properties from given force constants (13 atoms): 4 s on 4 vCPUs (AMD EPYC).", "phonopy, phonon density of states from given force constants (13 atoms): 3 s on 4 vCPUs (AMD EPYC).", "phonopy, phonon dispersion from given force constants (13 atoms): 2 s on 4 vCPUs (AMD EPYC).", "Together these used 71 vCPU-minutes."]}}